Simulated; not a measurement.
{"formula": "Tl2CaBr8", "space_group": "C2/m", "property": "orbital make-up of the electronic states", "method": {"name": "r²SCAN+rVV10, with Löwdin's projections of the states", "program": "our DFT code", "known_error": "In our tests on 61 crystals, our DFT code and VASP agreed within 0.05 eV on a centre and 1 point on a share nine times in ten, but another choice of orbitals often changes a share by 10 to 60% of itself, and typically moves a centre by 0.1 eV, or by 0.3 for an early metal's d and 0.7 for a metal's p."}, "notes": ["Our DFT code projects the states on free atoms' orbitals, made orthogonal by Löwdin's method, and our own script averages over energy, so counts and shares are approximate.", "A shell's centre is the mean energy of the middle 80% of its filled states, over all its element's atoms, and its marks are the means around their 10% and 90% points. Its count includes its share of the bonds, so a formally empty shell has one too.", "Energies are from the valence-band top, and states are counted down to −17 eV. A shell may have gaps between its marks, so its centre is a mean and needn't be a level. Weight in a distant band can pull a mark far out, and the centre too.", "The shares of the highest filled and the lowest empty state are means over any states that are degenerate with them. Those within 0.3 eV can differ, since a flatter band nearby can outweigh that state.", "The rest of the states lies in shells that aren't named, such as most elements' outer s, or in no orbital, as between the atoms. Most metals' empty p shells aren't projected on, so their neighbours' counts and shares take in part of that weight.", "The empty d shell of Ca is projected on for the shares, and not for the counts.", "The d shell of Ca is wide enough to take in part of the neighbours' states, so its weight in the filled states can be too high.", "These states are calculated without spin–orbit coupling, which would split Br 4p and Tl 6p.", "The remaining notes are on the crystal's structure and ground state.", "The gap of a halide in r²SCAN+rVV10 is typically 25 to 35% too narrow, by our tests.", "With spin–orbit coupling a gap in r²SCAN+rVV10 is usually too narrow, so it needn't be nearer the real one than the gap without."], "caution": "The crystal's structure or ground state is in some doubt; see the notes after the results.", "values": {"filled_shells": {"Tl 6s": {"electrons_per_atom": 1.2, "centre_eV": -5.88, "lower_mark_eV": -11.8, "upper_mark_eV": -5.3}, "Tl 6p": {"electrons_per_atom": 1.4, "centre_eV": null, "lower_mark_eV": null, "upper_mark_eV": -1.5}, "Br 4p": {"electrons_per_atom": 5.4, "centre_eV": -1.31, "lower_mark_eV": -3.0, "upper_mark_eV": -0.3}}, "shares_within_0.3_eV_of_the_valence_band_top_percent": {"Br 4p": 98, "the rest": 1}, "shares_within_0.3_eV_of_the_conduction_band_bottom_percent": {"Br 4p": 50, "Tl 6s": 40, "Ca 3d": 2, "Tl 6p": 1, "the rest": 7}, "shares_of_the_highest_filled_state_percent": {"Br 4p": 99, "the rest": 1}, "shares_of_the_lowest_empty_state_percent": {"Br 4p": 49, "Tl 6s": 39, "Ca 3d": 2, "the rest": 10}}, "structure": {"cell": {"a": 14.201, "b": 7.987, "c": 6.711, "beta": 95.79}, "sites": [["Tl", "4i", 0.1881, 0, 0.6303], ["Ca", "2a", 0, 0, 0], ["Br", "4i", 0.1827, 0, 0.2371], ["Br", "4i", 0.3624, 0, 0.7518], ["Br", "8j", 0.0833, 0.2447, 0.7495]], "relaxed_in": "r²SCAN+rVV10", "starting_structure": "a calculated one from the Alexandria database"}, "ground_state": {"method": "r²SCAN+rVV10", "program": "our DFT code", "energy_above_hull_meV_per_atom": 49, "magnetic_order": "none"}, "notes_on_the_results": {"notes": ["Part of Tl 6p lies far down, among the s bands, which pull its lower mark down to −14.0 eV, and can pull its centre too, which comes out at −5.43 eV, so neither is given as a value.", "The remaining notes are on the crystal's structure and ground state.", "The crystal's relaxation moved far from the starting structure.", "Another structure of this formula, one from Alexandria in space group C2/c, lies 10 meV per atom below the crystal."]}, "run_times": {"this_property": ["Our DFT code, r²SCAN+rVV10 single point with density of states, 2 runs (11 atoms, 4×4×4 k-mesh, 576-point k-mesh for the density of states): 31 to 46 s each on 16 vCPUs (Intel Xeon).", "Of these, the runs added for the analysis of the shells (methods run: r²SCAN+rVV10) used 12 vCPU-minutes.", "Of these, the runs added for the analysis of the band edges (methods run: r²SCAN+rVV10) used 8.3 vCPU-minutes.", "A calculation may also rest on runs that weren't added for it."]}}